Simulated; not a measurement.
{"formula": "HfZr2Se4", "space_group": "C2/m", "property": "optical response and colour of a metal", "method": {"name": "r²SCAN", "program": "dft", "known_error": "In our tests on 21 metals, its reflectance near 633 nm missed the measured one by 4 percentage points in the median, but by 19 to 28 in copper, TiN and AuAl₂, and in an earlier test by 38 in VN."}, "notes": ["The spectrum is that of independent particles, without local fields or spin–orbit coupling. The free electrons' damping isn't calculated, but taken as 0.1 eV. The transitions between bands are smeared by 0.1 eV, and their lifetimes, which would smooth peaks and dips, are left out.", "A reflectance is a flat surface's at normal incidence, and the colour is that of its mirror reflection in daylight. They and ε are means over polarisations. The film is free-standing and has that mean ε, and the sunlight is AM1.5G. The sphere is far smaller than the wavelength, and a value for a range is a mean over photon energy. The dip is the lowest clear local minimum from 390 to 750 nm, and its place is only rough.", "The lowest plasmon is taken as the first energy at which ε₁ rises through zero with an ε₂ under 2, or under 5 if that zero is sharp. The strongest peak of energy loss can lie far higher."], "structure": {"cell": {"a": 14.317, "b": 3.678, "c": 6.729, "beta": 117.08}, "sites": [["Hf", "2a", 0, 0, 0], ["Zr", "4i", 0.2551, 0, 0.3051], ["Se", "4i", 0.1042, 0, 0.4405], ["Se", "4i", 0.3667, 0, 0.0309]], "relaxed_in": "r²SCAN", "starting_structure": "a calculated one from the Alexandria database"}, "values": {"unscreened_plasma_energy_of_free_electrons_eV": 2.03, "least_unscreened_plasma_energy_over_polarisations_eV": 1.24, "polarisation_of_plasmon_and_onset": "in the direction in which the crystal conducts best", "lowest_plasmon_eV": 2.02, "interband_onset_eV": null, "width_of_clear_window_above_plasmon_eV": 0.0, "reflectance_percent": {"450 nm": 28, "550 nm": 24, "633 nm": 35, "650 nm": 40}, "permittivity_at_633_nm": {"ε1": 2.4, "ε2": 5.5}, "dip_in_reflectance": {"wavelength_nm": 520, "reflectance_percent": 21}, "interband_ε2": {"0.5 eV": 39, "0.75 eV": 24, "1 eV": 18, "1.25 eV": 21, "1.5 eV": 12, "2 eV": 5.4, "3 eV": 6.7, "5 eV": 7.5}, "colour_CIELAB": {"L*": 58, "a*": 13, "b*": -2, "C*": 13}, "sunlight_absorbed_by_an_opaque_piece_percent": 58, "daylight_through_a_10_nm_film_percent": 61, "width_of_hyperbolic_range_eV": 0.06, "absorption_of_a_small_sphere_in_water_um2_per_um3": {"400 to 700 nm": 16, "700 to 1350 nm": 8.3}, "mean_interband_ε2_from_800_to_2500_nm": 21}, "ground_state": {"method": "r²SCAN", "program": "dft", "energy_above_hull_meV_per_atom": 74, "magnetic_order": "none"}, "notes_on_the_results": {"notes": ["The free electrons' plasma energy is 2.03 eV (2.4 at 58° from c, 2.2 along b and 1.2 at 30° from a). The plasmon is given for light polarised in the direction in which the crystal conducts best. That polarisation's ε₁ first rises through zero at 0.37 eV, but with an ε₂ of 42 that is too damped to count as a plasmon. The lowest zero that is sharp, or has little loss, is the plasmon at 2.02 eV.", "Up to 8 eV, the mean ε₂ of the transitions between bands has a local peak of 9.2 at 6.2 eV. For light polarised in the direction in which the crystal conducts best, the ε₂ of the transitions between bands is already over 1 at 0.3 eV, the lowest energy that is looked at, so no onset is given. It is over 1 at the plasmon, so no clear window, in which it would stay under 1, opens there.", "At 633 nm, by axis, ε is −1.7 + 3.5i at 51° from a, 0.18 + 5.9i along b and 8.8 + 7.2i at 24° from c. Depending on the polarisation, the reflectance runs from 32 to 40%, a contrast of 8 points.", "Between 0.5 and 5 eV, a small sphere of it in water absorbs with its most prominent peak at 1.92 eV, where its cross-section for each volume is 29 μm² per μm³ and ε is −2.8 + 3.7i for the polarisation that absorbs most. By 5 eV that cross-section has risen further, to 36. The sphere's plasmon needs ε₁ near −3.5 and a small ε₂.", "From 1.80 eV to 1.86 eV the crystal is hyperbolic: ε₁ is negative for one polarisation and positive for another, and in both larger in size than ε₂. The loss matters least at 1.84 eV, where ε is −5.5 + 5.3i at 53° from a and 8.9 + 6.4i at 26° from c. Its lower end is set by the negative ε₁, and just beyond it ε is −6.8 + 7.0i at 54° from a. Its upper end is set by the negative ε₁, and just beyond it ε is −4.5 + 4.5i at 52° from a."]}, "run_times": {"this_property": ["r²SCAN single point with independent-particle optics (7 atoms, 384 k-points, 118 bands, k·p interpolation between the k-points): 1.9 min on 4 vCPUs (AMD EPYC)."]}}